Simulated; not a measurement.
{"step": "Ni(acac)* + H* → Ni* + Hacac*", "abbreviations": {"Hacac": "acetylacetone (enol), C5H8O2", "acac": "acetylacetonate, C5H7O2"}, "face": "Ni(111)", "about": "Part of a network of reactions for the thermal atomic layer deposition of Ni on itself. The slab was cut from the crystal at rev-vdW-DF2's lattice (a = 3.497 Å), and is 6.1 Å thick, with its lowest 50% of atoms held. It's a magnet in rev-vdW-DF2, with up to 0.7 μB on an atom, and the learned potentials that proposed its structures take no spin. In rev-vdW-DF2's tests of this slab with Cl, CO and an adatom, a finer k-mesh than the energies' moved an energy of adsorption by up to 0.01 eV (0.8%), a wider cell (where the site was the same) by 0.007 eV (0.4%), and more held layers by 0.01 eV (0.6%), where the percentages are of those energies' mean size. r²SCAN+rVV10 makes the clean slab a stronger magnet than rev-vdW-DF2 does (0.81 μB an atom against 0.65), and can stand apart on it: counted from CH₄ and H₂, it puts a C atom 0.48 eV higher, against at most 0.13 on the pure metals without spin.", "method": "Plane-wave PAW DFT in our DFT code. rev-vdW-DF2 made the structures and vibrations, from starts that learned potentials proposed, and r²SCAN+rVV10, optB88-vdW and RPBE are single points on those structures. optB88-vdW is close kin to rev-vdW-DF2, so their agreement shows little, and RPBE has no dispersion, so it binds large fragments too weakly. A star marks what is adsorbed. Each fragment is alone in its cell on a clean face, where a film that grows is crowded and rough. Energies are electronic, with no zero-point energy unless they say so. The slab is Ni64, with its lowest 32 atoms held, in a cell of 0.85 nm² by 22.5 Å, with a dipole correction. Its k-mesh is 2×2 shifted for structures and 3×3 shifted for energies, which are extrapolated from a Gaussian smearing of 0.2 eV. Each energy had a search for lower electronic states. rev-vdW-DF2's also tested for a magnet, and the other methods have spin only where it found one. Wavenumbers are with the slab held still, so by the reduced mass the stretch of a bond to one of its atoms is too low, by up to about half where that atom is much the lighter. Reactants and products are each at their lowest found, and apart, from runs that aren't among those timed here. Atoms count as bonded within 1.22 times the sum of their covalent radii plus 0.1 Å, and hollows of different stacking aren't told apart.", "search": "The learned potential PET-MAD began 32 scans, and refined the lowest. Another learned potential climbed from 32 copies of the lowest tops. DFT tried 2 of the lowest paths, and a lower one may exist. Moves between sites and conformers are taken to be faster than the step. One calculator jumped between all these structures, which is the likely cause of any warning on its trajectory's energy.", "known_errors": ["Against 15 barriers of small molecules on Ru, Rh, Ir and NiAl, derived from measurements (three are those of functionals that match molecular beams, one of them RPBE), the mean absolute error was 0.41 eV (46% of the mean size) in rev-vdW-DF2, 0.50 (55%) in r²SCAN+rVV10, 0.35 (39%) in optB88-vdW and 0.16 (18%) in RPBE. On average rev-vdW-DF2 put the 7 from the gas 0.56 eV (77%) too low, the 5 splittings on the surface 0.29 eV (31%) too low and the 3 recombinations 0.28 eV (22%) too high. In rev-vdW-DF2, 29 differences between them of over 0.2 eV (0.87 on average) were 58% off, and 86% had the right sign. So rev-vdW-DF2 missed our pass mark (0.2 eV and 25%, with differences under 50% off and 85% right in sign). RPBE met it. Trends between faces are barely tested. No measured case had a halogen, a precursor or a large ligand, or was on Mo or a silicide.", "In all 26 whole reactions that were checked against tabulated enthalpies (of metal halides, carbonyls and RuO₄), all four methods put the way from the gaseous precursor to the film too far uphill, by a mean 1.6 to 1.9 eV a molecule (47% to 57% of the mean size). Their spread doesn't show this error, and how it's shared among the steps is unknown.", "A random 162 steps were searched again on PET-MAD alone, about three times as hard and from another seed. In rev-vdW-DF2 its top was over 0.1 eV lower (about 14% of a typical barrier) in 24, and that much higher in 11. Only 10 of the lower ones were converged saddles that lead to the products, and those were at most 0.5 eV lower.", "As a test of the program alone, VASP made r²SCAN+rVV10 single points on the same structures for 1099 steps of smaller fragments without spin. Its barriers differed from our DFT code's by a mean 0.004 eV (0.6% of their mean size), and by at most 0.03."], "outcome": "The top is a saddle that was converged on DFT's forces, with a negative curvature along its mode. DFT relaxations from its two sides gave the structures before and after it. Those could stop at 0.05 eV/Å, so either may be a shelf and no true minimum. It's the highest point of a path of several stages, not all of which DFT followed.", "top_above_the_reactants_eV": {"rev-vdW-DF2": 1.26, "r²SCAN+rVV10": 1.36, "optB88-vdW": 1.36, "RPBE": 2.15, "range": "0.89 eV, 58% of their mean size (0.10 eV without RPBE)"}, "reaction_energy_eV": {"rev-vdW-DF2": 0.83, "r²SCAN+rVV10": 1.01, "optB88-vdW": 0.93, "RPBE": 1.63, "range": "0.80 eV, 73% of their mean size (0.18 eV without RPBE)", "signs": "agree"}, "rates": {"about": "By transition-state theory, at kT/h over the highest in free energy of the top and the two sides, with no tunnelling, diffusion or count of equivalent paths. Where two fragments meet, a constant is per site, and is to be multiplied by both coverages. The adsorbate's atoms vibrate harmonically on a rigid slab, with imaginary modes and those under 50 cm⁻¹ raised to that, which understates the entropy of what is loosely bound.", "°C": [200, 300, 400], "forward": {"rev-vdW-DF2_zero_point_change_to_the_top_eV": 0.05, "rev-vdW-DF2_prefactor_over_the_top_at_300_°C_per_s": "2.8e+11", "log10_rate_constant_per_s": {"rev-vdW-DF2": [-2.5, -0.1, 1.7], "r²SCAN+rVV10": [-3.5, -0.9, 1.0], "optB88-vdW": [-3.5, -0.9, 1.0], "RPBE": [-12.0, -7.9, -5.0], "range": [9.5, 7.8, 6.7], "range_without_RPBE": [1.0, 0.8, 0.7]}}, "backward": {"rev-vdW-DF2_zero_point_change_to_the_top_eV": -0.02, "rev-vdW-DF2_prefactor_over_the_top_at_300_°C_per_s": "2.9e+12", "log10_rate_constant_per_s": {"rev-vdW-DF2": [8.0, 8.8, 9.3], "r²SCAN+rVV10": [9.0, 9.6, 10.0], "optB88-vdW": [8.1, 8.9, 9.4], "RPBE": [7.0, 8.0, 8.7], "range": [2.0, 1.6, 1.3], "range_without_RPBE": [1.0, 0.8, 0.7]}}}, "in_rev-vdW-DF2": {"apart": {"Ni(acac)*": "Ni to 3 Ni; O to 1 Ni", "H*": "H to 3 Ni", "Ni*": "Ni to 3 Ni", "Hacac*": "C to 1 Ni (×2); O to 2 Ni; C to 2 Ni"}, "along_the_path": {"before": {"eV_against_the_top_on_the_structures_mesh": -0.6, "parting_Ni1–O15_Å": 1.95, "forming_O7–H16_Å": 0.99, "bonded": "Ni to 3 Ni; C to 1 Ni (×3); O to 1 Ni"}, "top": {"eV_against_the_top_on_the_structures_mesh": 0.0, "parting_Ni1–O15_Å": 2.44, "forming_O7–H16_Å": 0.98, "bonded": "Ni to 3 Ni; C to 1 Ni (×2); C to 2 Ni; O to 2 Ni"}, "after": {"eV_against_the_top_on_the_structures_mesh": -0.16, "parting_Ni1–O15_Å": 3.39, "forming_O7–H16_Å": 0.98, "bonded": "Ni to 3 Ni; C to 1 Ni (×2); C to 2 Ni; O to 2 Ni"}}, "at_the_top": {"bonds_to_the_slab_Å": {"Ni1–Ni(s)": [2.25, 2.26, 2.51], "C6–Ni(s)": [1.99], "C8–Ni(s)": [2.23, 2.24], "C10–Ni(s)": [2.01], "O15–Ni(s)": [2.04, 2.08]}, "own_bonds_Å": {"C2–C6": 1.51, "C6–O7": 1.4, "C6–C8": 1.45, "C8–C10": 1.45, "C10–C11": 1.51, "C10–O15": 1.36}, "bader_charge_e": -0.42, "bader_charges_e": {"Ni1": 0.19, "C2": 0.02, "C6": 0.41, "O7": -1.06, "C8": -0.13, "C10": 0.5, "C11": 0.02, "O15": -1.05}, "work_function_eV": {"clean": 5.33, "with_it": 4.03}, "d_band_centre_of_the_bonded_atoms_when_clean_eV": -1.46, "moment_of_the_cell_μB": {"clean": 41.45, "with_it": 41.23}, "largest_move_of_a_slab_atom_Å": 0.21, "wavenumbers_cm-1": "53i 65 81 105 131 156 175 195 206 212 217 244 272 281 346 372 412 435 453 536 607 770 816 873 935 984 996 1001 1069 1118 1172 1227 1296 1342 1344 1389 1405 1411 1418 1425 2892 2903 2965 2969 2989 3006 3018 3488", "structure_Å": "Ni1 0.00 0.00 1.74; C2 5.26 0.39 2.90; H3 5.54 -0.66 2.72; H4 6.09 1.02 2.58; H5 5.10 0.52 3.99; C6 3.97 0.74 2.18; O7 2.89 -0.05 2.60; C8 3.68 2.15 2.01; H9 4.49 2.81 2.35; C10 2.37 2.79 2.01; C11 2.15 3.98 2.92; H12 1.29 4.57 2.58; H13 3.04 4.62 2.96; H14 1.94 3.61 3.94; O15 1.25 2.10 1.69; H16 3.15 -0.99 2.49; Ni(s) 0.48 -1.29 -0.04; Ni(s) -0.87 0.97 -0.09; Ni(s) 1.62 0.88 0.04; Ni(s) 4.16 0.91 0.21; Ni(s) 2.98 3.11 0.12; Ni(s) 0.44 3.08 0.09"}}, "run_times": ["a search for a fragment's poses with the learned potential PET-MAD (79 atoms): 587 s on 16 vCPUs (AMD EPYC).", "a search for a step's saddles with the learned potential PET-MAD (80 atoms): 3,135 s on 16 vCPUs (Intel Xeon).", "rev-vdW-DF2 search for a saddle and its ends in our DFT code, with the learned potential PET-MAD choosing the steps (80 atoms): 7,646 s on 16 vCPUs (Intel Xeon).", "rev-vdW-DF2 relaxation of a slab in our DFT code (64 atoms): 78 s on 16 vCPUs (AMD EPYC).", "rev-vdW-DF2 single point on a slab in our DFT code, with a search for lower electronic states, 3 runs (64 to 80 atoms): 145 to 210 s each on 16 vCPUs (AMD EPYC, Intel Xeon).", "r²SCAN+rVV10 single point on a slab in our DFT code, with a search for lower electronic states, 2 runs (64 to 80 atoms): 550 to 631 s each on 16 vCPUs (AMD EPYC, Intel Xeon).", "optB88-vdW single point on a slab in our DFT code, with a search for lower electronic states, 2 runs (64 to 80 atoms): 158 to 260 s each on 16 vCPUs (AMD EPYC).", "RPBE single point on a slab in our DFT code, with a search for lower electronic states, 2 runs (64 to 80 atoms): 316 to 321 s each on 16 vCPUs (Intel Xeon).", "searches for saddles and their ends with a learned potential, and not DFT (80 atoms): 14 s on one shared H100.", "rev-vdW-DF2 force constants of an adsorbate by finite differences in our DFT code, 3 runs (80 atoms): 554 to 1,509 s each on 16 vCPUs (AMD EPYC, Intel Xeon)."]}